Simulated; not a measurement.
{"formula": "FeSiO3", "space_group": "P2_1/c", "property": "altermagnetism and spin splitting", "method": {"name": "r²SCAN+U (U = 2.5 eV on Fe)", "program": "dft", "known_error": "Its classing of a given order agreed with a second analysis for all 137 antiferromagnets in our tests, so it is as sure as the calculated order and structure."}, "notes": ["The remaining notes are on the crystal's structure and ground state.", "The measured crystal that matches it was made under high pressure, and may be only metastable at normal pressure.", "In our tests on oxides, the gap in r²SCAN with a U missed measured ones by 0.5 eV on average, and was about as often too wide as too narrow.", "r²SCAN+U can choose the wrong magnetic order, or give one to a crystal that really has none."], "structure": {"cell": {"a": 9.491, "b": 9.099, "c": 5.251, "beta": 103.27}, "sites": [["Fe", "4e", 0.257, 0.0125, 0.0303], ["Fe", "4e", 0.25, 0.6546, 0.0249], ["Si", "4e", 0.0469, 0.1612, 0.2531], ["Si", "4e", 0.4474, 0.1665, 0.69], ["O", "4e", 0.1058, 0.2318, 0.0068], ["O", "4e", 0.1282, 0.0051, 0.2904], ["O", "4e", 0.1276, 0.6587, 0.3125], ["O", "4e", 0.3682, 0.0197, 0.7529], ["O", "4e", 0.3769, 0.6659, 0.7344], ["O", "4e", 0.3956, 0.203, 0.3721]], "relaxed_in": "r²SCAN+U (U = 2.5 eV on Fe)", "starting_structure": "a measured one from the Crystallography Open Database"}, "values": {"is_altermagnet": false, "largest_spin_moment_within_a_sphere_μB": 3.48, "best_other_order_less_best_altermagnet_meV_per_magnetic_atom": -3.6}, "ground_state": {"method": "r²SCAN+U", "program": "dft", "energy_above_hull_meV_per_atom": 0, "magnetic_order": "antiferromagnetic"}, "notes_on_the_results": {"notes": ["In the calculated order, spins are parallel out to 3.26 Å, and opposed in all of the Fe1–Fe1 pairs at 4.70 Å and in all at 4.82 Å. An element's sites are numbered as they come in the structure. The real crystal's pattern can be another.", "It isn't an altermagnet, since an inversion takes one spin's atoms to the other's, which makes the two spins' bands the same at every k-point. Of the orders that were searched, the best altermagnet lies 3.6 meV per Fe higher. That compares the best order of each sort on the structure and k-points of the search's rougher runs, and so leaves out what each gains by relaxing."]}}